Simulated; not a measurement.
{"formula": "Y2HfCu4Ge4", "space_group": "Immm", "property": "relaxed structure and formation energy", "method": {"name": "r²SCAN", "program": "dft", "known_error": "On alloys and other crystals with few anions or none in our tests, it missed measured formation enthalpies by 0.05 eV per atom and volumes by 1.5% on average. Its competing phases and elements may have used any of our builds. Put on one zero, their energies agreed within 0.13 meV per atom in nine of ten, but about one magnetic run in fifty ended in another state."}, "notes": ["A learned potential took the relaxation's first steps, and DFT finished it. No distortion of lower symmetry was looked for, except any that an order of spins or orbitals brings, so the crystal may be unstable against one.", "The values with spin–orbit coupling rest on a further run, with no atom moved. All the others leave it out.", "The hull is built from a list of measured and predicted phases of these elements, in the same method. Most of those were relaxed by a learned potential and then loosely by DFT, which in a few left the potential's cell as it was.", "In our tests the cohesive energies of 22 transition metals missed by 0.4 eV per atom on average, and a compound carries its elements' errors in proportion.", "The states at the Fermi level are averaged over about 0.1 eV.", "A label such as Ge1 counts that element's sites, in the structure's order.", "The formation energy is relative to hcp Y (ferromagnetic in r²SCAN, unlike the real metal; the moments lower that metal by about 40 meV per Y atom), hcp Hf, fcc Cu and diamond Ge.", "Our list of phases has no other structure of this formula, so none was compared."], "structure": {"cell": {"a": 4.159, "b": 6.495, "c": 13.62}, "sites": [["Y", "4i", 0, 0, 0.3707], ["Hf", "2b", 0, 0.5, 0.5], ["Cu", "8l", 0, 0.1896, 0.17], ["Ge", "4g", 0, 0.2947, 0], ["Ge", "4j", 0.5, 0, 0.2122]], "relaxed_in": "r²SCAN", "before_relaxation": {"source": "a calculated one, made by putting other elements into a structure from the Materials Project or the Crystallography Open Database and relaxing it with the learned potential PET-OMat", "space_group": "Immm", "cell": {"a": 4.191, "b": 6.499, "c": 13.703}, "sites": [["Y", "4i", 0, 0, 0.3717], ["Hf", "2b", 0, 0.5, 0.5], ["Cu", "8l", 0, 0.1924, 0.1715], ["Ge", "4g", 0, 0.2914, 0], ["Ge", "4j", 0.5, 0, 0.211]]}}, "values": {"formation_energy_eV_per_atom": -0.586, "energy_above_hull_meV_per_atom": 34, "cohesive_energy_eV_per_atom": 4.74, "band_gap_eV": 0.0, "states_at_fermi_level_per_eV_per_atom": 0.25, "unenhanced_sommerfeld_coefficient_mJ_per_K2_per_mol_of_atoms": 0.6, "density_g_per_cm3": 8.13, "volume_Å3_per_atom": 16.72, "magnetic_order": "none", "formation_energy_with_spin_orbit_eV_per_atom": -0.585, "band_gap_with_spin_orbit_eV": 0.0, "states_at_fermi_level_with_spin_orbit_per_eV_per_atom": 0.25, "dimensions_of_bonding": 3, "is_polar": false, "nearest_neighbours_Å": {"Cu–Ge": 2.41, "Hf–Ge": 2.83, "Y–Cu": 2.95}, "neighbours": {"Y": "6 Cu (4 at 2.95 and 2 at 3.00 Å), 6 Ge (2 at 3.00 and 4 at 3.03 Å), 1 Y at 3.52 Å and 2 Hf at 3.69 Å [2 more Ge at 3.44 Å]", "Hf": "6 Ge (4 at 2.83 and 2 at 2.89 Å), 8 Cu at 3.35 Å and 4 Y at 3.69 Å", "Cu": "4 Ge (1 at 2.41, 2 at 2.48 and 1 at 2.58 Å), 1 Cu at 2.46 Å, 3 Y (2 at 2.95 and 1 at 3.00 Å) and 2 Hf at 3.35 Å [2 more Cu at 3.11 Å]", "Ge1": "2 Cu at 2.41 Å (147° apart), 1 Ge at 2.67 Å, 2 Hf at 2.83 Å and 4 Y at 3.03 Å", "Ge2": "6 Cu (4 at 2.48 and 2 at 2.58 Å), 1 Hf at 2.89 Å and 2 Y at 3.00 Å [2 more Y at 3.44 Å]"}, "lowest_mixture_of_other_formulas": [{"formula": "Y3Cu4Ge4", "space_group": "Immm", "share_of_atoms": 0.5, "formation_energy_eV_per_atom": -0.689, "structure_is_from": "the Materials Project"}, {"formula": "HfCuGe", "space_group": "I4/mmm", "share_of_atoms": 0.273, "formation_energy_eV_per_atom": -0.549, "structure_is_from": "the Materials Project"}, {"formula": "YCu2Ge2", "space_group": "I4/mmm", "share_of_atoms": 0.227, "formation_energy_eV_per_atom": -0.552, "structure_is_from": "the Materials Project"}], "energy_above_that_mixture_meV_per_atom": 34}, "notes_on_the_results": {"notes": ["No lower state came from starting with parallel or opposed spins."]}, "run_times": {"relaxation_and_ground_state": ["The learned potential PET-MAD, first guess at the structure, which DFT may not use (11 atoms): 12 s on 4 vCPUs (AMD EPYC).", "r²SCAN single point, 10 runs: from 8 s (11 atoms, 240 k-points, light settings) to 2.6 min (22 atoms, 120 k-points, spin-polarised, light settings) on 4 vCPUs, summing to 9.3 min.", "r²SCAN single point, 3 runs (11 atoms): from 7 s (200 k-points, light settings) to 12 s (480 k-points) on 16 vCPUs (AMD EPYC), summing to 28 s.", "r²SCAN relaxation (11 atoms, 240 k-points, 5 steps): 34 s on 4 vCPUs (Intel Xeon 6975P-C).", "r²SCAN single point with band energies (11 atoms, 240 k-points, bands at 193 k-points): 53 s on 4 vCPUs (Intel Xeon 6975P-C).", "r²SCAN single point with density of states (11 atoms, 135 k-points, 1,080-point k-mesh for the density of states): 14 s on 4 vCPUs (AMD EPYC 9R05).", "r²SCAN+SOC single point with density of states (11 atoms, 135 k-points, 1,080-point k-mesh for the density of states): 5 s on one H100 GPU.", "Together these used 52 vCPU-minutes and 5 s of an H100."]}}